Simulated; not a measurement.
{"formula": "NdOs2", "space_group": "P6_3/mmc", "property": "Bader charges", "method": {"name": "r²SCAN, with Bader's analysis of the density", "program": "our DFT code", "known_error": "In our tests on ten compounds of lanthanides with 4f in the core, our DFT code's charge on the lanthanide was 0.03 to 0.08 e higher than VASP's, and no other element's differed by more."}, "notes": ["A Bader charge is not an oxidation state: in a salt it's usually smaller, and in an alloy it also counts how the atoms share the space.", "Our own script averages the atoms' charges, and gives any maximum of the density on a bond between two like atoms of a non-metal or metalloid to those atoms.", "Electrons between the atoms, as in an electride, count as an atom's unless the density has a maximum there.", "The values leave out spin–orbit coupling.", "The remaining notes are on the crystal's structure and ground state.", "Nd is calculated as trivalent, with its 4f electrons held in the core, so their moment and levels are left out. Its PAW file is pslibrary's, regenerated with an added f projector that was set by agreement with VASP.", "The ground state's values with spin–orbit coupling are our DFT code's without it, plus the changes that VASP finds in r²SCAN, since our DFT code can't add it with our PAW files that hold 4f electrons in the core."], "caution": "The crystal's structure or ground state is in some doubt; see the notes after the results.", "structure": {"cell": {"a": 5.327, "c": 9.146}, "sites": [["Nd", "4f", "1/3", "2/3", 0.0648], ["Os", "2a", 0, 0, 0], ["Os", "6h", 0.8305, 0.661, 0.25]], "relaxed_in": "r²SCAN", "starting_structure": "a calculated one from the Materials Project"}, "values": {"mean_charges_e": {"Nd": 1.48, "Os": -0.74}, "mean_basin_volumes_Å3": {"Nd": 17.0, "Os": 19.6}}, "ground_state": {"method": "r²SCAN", "program": "our DFT code", "energy_above_hull_meV_per_atom": 0, "magnetic_order_without_4f_moments": "none"}, "notes_on_the_results": {"notes": ["The remaining notes are on the crystal's structure and ground state.", "Learned potentials relaxed some other structures of this formula and put them higher, and DFT didn't calculate them, so one may still be lower."]}, "run_times": {"this_property": ["Our DFT code, r²SCAN single point with Bader charges (12 atoms, 600 k-points): 55 s on 4 vCPUs (AMD EPYC)."]}}